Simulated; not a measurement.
{"formula": "SrCuRuO5", "space_group": "C2/c", "property": "plasma frequency and Fermi velocity", "method": {"name": "r²SCAN+U (U = 3 eV on Cu)", "program": "The DFT code and BoltzTraP2 26.3.1", "known_error": "In our tests on 28 metals, its plasma frequencies missed the measured ones by 13% in the median and were mostly too high, most of all in the magnets Fe and FeSn, at 1.7 and 2.6 times the measured."}, "notes": ["BoltzTraP2 interpolated the bands from 826 irreducible k-points. The sums over the Fermi surface are at 300 K, without spin–orbit coupling. The plasma frequency is Drude's, unscreened. All electrons are taken to have one mean free path λ, which isn't calculated. Correlations that make electrons heavier are left out.", "These figures depend on the U, and this method can leave a real Mott insulator metallic.", "These are the figures of the magnetic order that is given, and can change much with that order.", "The remaining notes are on the crystal's structure and ground state.", "r²SCAN+U can choose the wrong magnetic order, or give one to a crystal that really has none."], "caution": "The crystal's structure or ground state is in some doubt; see the notes after the results.", "values": {"plasma_frequency_eV": 1.06, "rms_fermi_velocity_1e5_m_per_s": 1.08, "resistivity_times_mean_free_path_1e-16_ohm_m2": 51.3, "lowest_plasma_frequency_eV": 0.95, "highest_plasma_frequency_eV": 1.17, "resistivity_times_mean_free_path_along_best_axis_1e-16_ohm_m2": 48.1, "resistivity_times_mean_free_path_along_worst_axis_1e-16_ohm_m2": 58.9, "spin_polarisation_of_current_percent": 100}, "structure": {"cell": {"a": 6.224, "b": 9.388, "c": 7.244, "beta": 108.33}, "sites": [["Sr", "4e", 0, 0.3342, 0.25], ["Cu", "4e", 0, 0.6817, 0.25], ["Ru", "4a", 0, 0, 0], ["O", "4e", 0, 0.0652, 0.25], ["O", "8f", 0.0794, 0.1908, 0.5847], ["O", "8f", 0.1897, 0.4514, 0.9405]], "relaxed_in": "r²SCAN+U (U = 3 eV on Cu)", "starting_structure": "a calculated one from the Alexandria database"}, "ground_state": {"method": "r²SCAN+U", "program": "dft", "energy_above_hull_meV_per_atom": 95, "magnetic_order": "ferrimagnetic"}, "notes_on_the_results": {"notes": ["The plasma frequency is 1.17 eV at 5° from c, 1.06 along b and 0.95 at 5° from the normal to the bc plane, with a root mean square of 1.06.", "The resistivity times λ is 48.1 × 10⁻¹⁶ Ω m² at 2° from the normal to the ab plane, 48.4 along b and 58.9 at 2° from a, with a harmonic mean of 51.3.", "The mean plasma frequency is 1.06 eV for the majority spin and 0.01 eV for the minority spin, which add in squares. In these sums the two spins have 0.47 and 0.00 states per eV and atom. With one relaxation time, the current's spin polarisation is 100%, in favour of the majority spin.", "The remaining notes are on the crystal's structure and ground state.", "The crystal comes out as a metal with its U, which suits insulators: a U favours moments, and an order of charges or orbitals that would open a gap can be missed.", "The ground state leaves out spin–orbit coupling, which is strong on Ru, and can change or remove the moments, and with them the order and any gap."]}, "run_times": {"this_property": ["r²SCAN+U single point with band energies, 6 runs (16 atoms, 480 k-points, spin-polarised): from 38 s (bands at 114 k-points) to 78 s (bands at 413 k-points) on 16 vCPUs (AMD EPYC), summing to 6.4 min.", "BoltzTraP2, band interpolation and Boltzmann transport, 3 runs (16 atoms, 8 bands): from 4 s (114 irreducible k-points) to 5 s (826 irreducible k-points) on 4 vCPUs (AMD EPYC), summing to 13 s.", "Together these used 1.7 vCPU-hours."]}}